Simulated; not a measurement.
{"material": "amorphous SiO₂/largely crystalline HfO₂ with an oxide layer of Ga", "family": "dipole layers between amorphous silica and largely crystalline hafnia", "design": {"dopant": "Ga", "codopant": null, "share": 50}, "added_cations_1e14_per_cm2": {"Ga": 7.26}, "method": "Learned potentials made this structure. NEP89 quenched the two films, and PET-MAD relaxed them, and then, with every mass set to 25 u, melted the middle of the stack at 5000 K, held it at 3200 K for 4.5 ps, cooled it to 1400 K in 9 ps and then to 100 K, and relaxed it. r²SCAN at 500 eV (PAW, Γ point, dipole correction) then relaxed it for up to 12 steps, towards 0.12 eV/Å. Atoms tagged 0 stayed where the potentials put them, and those tagged 2 moved as one body. The undoped stacks' and crystalline oxides' values were calculated beforehand in the DFT code, with the same PAW files. A threshold shift is the vacuum step of a blank, which is the same stack with a layer of HfO₂, less this stack's.", "check_against_measurements": "This method missed its check: for six elements, differences between mean shifts were 0.32 V off, where 0.25 was allowed and predicting no change gives 0.44. That supports a large change's direction, and not its size. The other quantities are unchecked. No measured shift was compared for Ga.", "limits": "There is no silicon channel, gate metal or fixed charge, and the layer was put at the interface by hand. The potentials have no explicit long-range electrostatics. PET-MAD's energies favour large dipoles more than r²SCAN's do, so it probably exaggerates differences between layers. The slab's free faces can set its gap. The melt's height is fixed by an assumed volume for each oxide, which the added thickness mostly repeats.", "note": "This is one small glass. Its step scatters from glass to glass by 0.6 to 1.2 V, depending on the layer, so only the mean of many is a prediction. A state's shares are as the DFT code divides it among the atoms, and another division would give other shares.", "zero_of_the_shifts": "The blank only adds HfO₂ to HfO₂, which should shift nothing, yet its vacuum step lies 0.26 ± 0.05 V from that of the stack with no layer, for an unknown cause. So the zero of these shifts is unsure by about that much, and those from the blank were mostly more negative than the measured ones.", "threshold_shift_of_all_cells_V": {"mean": 0.137, "standard_error": 0.067, "cells": 128, "mean_from_the_stack_with_no_layer": 0.402}, "r2SCAN": {"vacuum_step_hafnia_less_silica_eV": -1.413, "slab_gap_eV": 4.182, "highest_filled_state_shares": {"O": 0.95, "Si": 0.0, "Hf": 0.05, "Ga": 0.0}, "lowest_empty_state_shares": {"O": 0.59, "Si": 0.05, "Hf": 0.07, "Ga": 0.29}, "threshold_shift_V": -0.005, "largest_force_left_eV_per_angstrom": 0.102, "dopants": {"Ga": {"effective_coordination_number": 3.92, "oxygen_bond_angstrom": 1.85, "share_of_its_oxygens_on_Si": 0.59, "share_of_its_oxygens_on_Hf": 0.32}}, "Si_O_Si_bridges": 39, "oxygens_on_one_Si": 18, "O_O_bonds": 0}, "structure_from_the_learned_potentials": {"cell_angstrom": [10.5, 10.5, 29.0], "elements": "O O O O O O Si O O O O O Si Si O O Si O O Si O O Si Si O O O Si O Si Si O O O O O Si O O O Si O O Si Si Si O Si Si Si Si Si O O Si Si O O O O O Si O O Si O O O O O O O Hf O Hf Hf O Hf Hf Hf O Hf O O O O O O O Hf Hf O Hf Hf O O O O Hf O O O Hf O O O O Hf O O O O O Hf O O O Hf Hf Hf O Hf O O O Hf Hf O O O O O O O O O O Hf Hf O O O Hf O O O Ga Ga Ga O Ga Ga O O Ga O O O Ga O Ga O O O", "tags": "11011101000011110100001111110101011001101010001011111001111110011000000121112121222212212121211121221121211211122111211112222122112212222121112211111111111111111111", "positions_angstrom": [[9.363, 2.581, 11.862], [4.217, 4.719, 17.157], [5.738, 10.232, 6.498], [7.494, 7.424, 12.092], [3.302, 5.654, 13.848], [4.756, 1.244, 10.635], [6.43, 6.566, 7.727], [9.81, 6.67, 11.528], [1.25, 0.537, 7.611], [0.655, 1.933, 5.491], [3.642, 8.702, 6.936], [6.142, 5.999, 9.248], [5.902, 0.991, 11.725], [4.995, 6.674, 10.235], [10.07, 1.26, 9.266], [3.76, 6.924, 18.004], [0.728, 7.141, 8.127], [2.295, 1.899, 9.596], [9.621, 7.134, 5.581], [8.644, 1.46, 8.466], [10.139, 5.967, 7.885], [3.02, 0.403, 5.818], [3.944, 4.775, 12.609], [9.429, 2.112, 13.417], [5.337, 8.042, 11.009], [9.583, 0.524, 13.606], [6.722, 10.084, 11.692], [1.973, 6.566, 13.959], [0.461, 9.756, 5.386], [6.358, 8.54, 12.106], [0.999, 1.764, 8.648], [4.437, 5.604, 11.296], [2.16, 6.698, 7.475], [1.003, 7.348, 9.729], [6.814, 2.298, 11.734], [4.944, 6.432, 7.012], [1.363, 0.512, 5.995], [7.985, 2.62, 9.489], [0.618, 9.119, 11.701], [7.773, 0.113, 8.24], [3.453, 0.758, 9.808], [8.379, 9.39, 6.069], [8.898, 6.87, 16.822], [7.14, 9.61, 7.126], [4.124, 10.233, 6.876], [3.674, 7.267, 7.647], [5.153, 0.956, 13.218], [10.28, 2.947, 6.476], [0.651, 7.534, 11.303], [8.463, 6.11, 12.228], [1.872, 10.128, 12.004], [8.049, 3.125, 11.062], [7.984, 4.742, 11.415], [0.056, 8.493, 7.532], [9.87, 8.713, 6.079], [5.083, 6.135, 17.327], [1.434, 1.145, 12.262], [2.75, 9.666, 13.29], [2.79, 3.74, 12.158], [8.141, 2.63, 14.247], [10.424, 8.653, 15.234], [9.252, 5.818, 6.529], [8.962, 2.128, 7.014], [5.549, 8.605, 13.546], [1.343, 8.524, 16.098], [9.746, 4.379, 5.885], [3.961, 7.389, 9.242], [6.796, 8.162, 7.79], [7.65, 5.815, 6.934], [4.055, 0.388, 8.369], [0.745, 3.134, 7.791], [2.786, 10.047, 10.639], [5.242, 6.613, 22.084], [8.717, 3.974, 19.628], [5.221, 0.451, 17.576], [8.536, 5.344, 17.998], [5.242, 2.729, 23.558], [7.048, 7.955, 19.454], [3.492, 4.025, 23.187], [1.606, 0.389, 18.298], [1.742, 2.73, 23.56], [6.993, 9.276, 23.185], [10.492, 0.246, 21.799], [6.992, 2.775, 21.603], [1.607, 9.406, 19.721], [5.245, 7.981, 23.555], [5.242, 10.421, 23.61], [6.477, 6.363, 18.204], [3.49, 2.774, 21.603], [1.977, 5.649, 18.015], [3.492, 9.276, 23.185], [3.808, 9.934, 18.536], [6.99, 4.025, 23.187], [0.158, 3.252, 19.493], [5.244, 1.479, 19.863], [1.758, 6.857, 19.86], [3.492, 0.247, 21.796], [8.624, 1.483, 19.979], [8.74, 6.611, 22.085], [10.496, 8.026, 21.599], [5.463, 6.806, 15.91], [8.624, 0.715, 16.349], [10.492, 9.273, 23.186], [8.71, 9.199, 19.76], [3.493, 5.498, 21.798], [1.111, 7.543, 17.434], [10.347, 9.765, 18.023], [1.742, 6.611, 22.083], [5.083, 9.87, 15.769], [9.21, 4.05, 16.349], [7.092, 3.958, 17.609], [8.743, 7.98, 23.556], [8.742, 10.422, 23.614], [6.925, 2.97, 19.488], [1.867, 1.66, 19.973], [2.335, 7.702, 15.084], [10.493, 2.773, 21.605], [8.596, 0.232, 18.446], [10.495, 8.181, 19.352], [3.728, 2.901, 19.575], [7.921, 8.643, 14.927], [5.243, 1.362, 22.085], [3.493, 8.024, 21.6], [1.742, 5.171, 23.61], [5.242, 5.171, 23.612], [7.706, 2.593, 16.199], [1.742, 1.361, 22.087], [8.744, 2.731, 23.56], [6.694, 9.533, 18.157], [5.268, 4.085, 19.72], [8.738, 5.171, 23.613], [6.991, 5.497, 21.798], [3.223, 2.44, 14.681], [6.996, 8.026, 21.6], [1.742, 7.98, 23.554], [6.995, 0.249, 21.797], [1.743, 10.421, 23.613], [3.377, 8.245, 19.541], [10.491, 4.025, 23.189], [2.134, 4.153, 19.351], [5.198, 7.536, 20.081], [8.738, 6.739, 19.739], [8.744, 1.363, 22.088], [10.49, 5.498, 21.799], [0.112, 1.849, 18.107], [5.248, 4.066, 13.262], [6.176, 8.335, 15.341], [9.157, 10.052, 15.042], [5.071, 2.557, 14.172], [0.073, 5.094, 18.402], [3.345, 3.26, 16.34], [0.229, 4.262, 15.392], [6.96, 1.541, 17.964], [0.61, 5.893, 14.598], [9.172, 7.126, 15.07], [1.719, 6.967, 12.404], [1.949, 9.961, 16.481], [8.605, 5.91, 13.823], [4.305, 9.951, 14.058], [3.486, 1.92, 17.66], [1.982, 2.545, 13.218], [1.757, 4.226, 16.462], [5.695, 2.203, 15.839], [0.303, 2.924, 14.061]]}, "structure_after_r2SCAN": {"cell_angstrom": [10.5, 10.5, 29.0], "elements": "O O O O O O Si O O O O O Si Si O O Si O O Si O O Si Si O O O Si O Si Si O O O O O Si O O O Si O O Si Si Si O Si Si Si Si Si O O Si Si O O O O O Si O O Si O O O O O O O Hf O Hf Hf O Hf Hf Hf O Hf O O O O O O O Hf Hf O Hf Hf O O O O Hf O O O Hf O O O O Hf O O O O O Hf O O O Hf Hf Hf O Hf O O O Hf Hf O O O O O O O O O O Hf Hf O O O Hf O O O Ga Ga Ga O Ga Ga O O Ga O O O Ga O Ga O O O", "tags": "11011101000011110100001111110101011001101010001011111001111110011000000121112121222212212121211121221121211211122111211112222122112212222121112211111111111111111111", "positions_angstrom": [[9.441, 2.564, 11.757], [4.41, 4.586, 17.002], [5.738, 10.232, 6.498], [7.639, 7.4, 11.979], [3.346, 5.446, 13.792], [4.755, 1.194, 10.646], [6.43, 6.566, 7.727], [9.931, 6.518, 11.534], [1.25, 0.537, 7.611], [0.655, 1.933, 5.491], [3.642, 8.702, 6.936], [6.142, 5.999, 9.248], [5.968, 0.916, 11.655], [4.998, 6.66, 10.22], [10.069, 1.256, 9.259], [3.961, 6.802, 17.829], [0.728, 7.141, 8.127], [2.293, 1.876, 9.602], [9.621, 7.134, 5.581], [8.644, 1.46, 8.466], [10.139, 5.967, 7.885], [3.02, 0.403, 5.818], [4.037, 4.649, 12.528], [9.552, 2.04, 13.29], [5.406, 8.007, 10.978], [9.65, 0.445, 13.438], [6.823, 10.035, 11.564], [2.085, 6.443, 13.863], [0.461, 9.756, 5.386], [6.487, 8.496, 12.014], [0.999, 1.764, 8.648], [4.464, 5.577, 11.271], [2.16, 6.698, 7.475], [1.024, 7.333, 9.71], [6.877, 2.225, 11.692], [4.944, 6.432, 7.012], [1.363, 0.512, 5.995], [7.981, 2.627, 9.451], [0.687, 8.998, 11.744], [7.773, 0.113, 8.24], [3.447, 0.73, 9.803], [8.379, 9.39, 6.069], [9.134, 6.784, 16.772], [7.14, 9.61, 7.126], [4.124, 10.233, 6.876], [3.674, 7.267, 7.647], [5.281, 0.842, 13.167], [10.28, 2.947, 6.476], [0.728, 7.434, 11.292], [8.534, 6.044, 12.19], [1.95, 10.013, 11.97], [8.085, 3.096, 11.024], [8.0, 4.702, 11.378], [0.056, 8.493, 7.532], [9.87, 8.713, 6.079], [5.271, 6.003, 17.148], [1.511, 1.025, 12.234], [2.9, 9.553, 13.198], [2.935, 3.582, 12.036], [8.281, 2.57, 14.136], [10.615, 8.56, 15.099], [9.252, 5.818, 6.529], [8.962, 2.128, 7.014], [5.713, 8.548, 13.465], [1.53, 8.412, 15.962], [9.746, 4.379, 5.885], [3.961, 7.389, 9.242], [6.796, 8.162, 7.79], [7.65, 5.815, 6.934], [4.055, 0.388, 8.369], [0.745, 3.134, 7.791], [2.788, 9.97, 10.56], [5.451, 6.423, 21.925], [8.936, 3.804, 19.479], [5.403, 0.316, 17.498], [8.748, 5.19, 17.868], [5.45, 2.539, 23.398], [7.243, 7.778, 19.292], [3.7, 3.835, 23.028], [1.801, 0.226, 18.159], [1.951, 2.539, 23.4], [7.202, 9.086, 23.026], [10.701, 0.056, 21.64], [7.2, 2.585, 21.444], [1.788, 9.23, 19.569], [5.453, 7.791, 23.396], [5.45, 10.231, 23.45], [6.665, 6.221, 18.022], [3.698, 2.584, 21.443], [2.184, 5.508, 17.86], [3.7, 9.085, 23.026], [3.977, 9.794, 18.422], [7.198, 3.835, 23.028], [0.382, 3.094, 19.34], [5.44, 1.299, 19.688], [1.974, 6.688, 19.702], [3.7, 0.057, 21.636], [8.837, 1.297, 19.82], [8.948, 6.421, 21.926], [10.704, 7.836, 21.44], [5.641, 6.672, 15.729], [8.823, 0.602, 16.204], [10.701, 9.083, 23.027], [8.909, 9.014, 19.588], [3.702, 5.308, 21.639], [1.323, 7.42, 17.288], [10.545, 9.626, 17.874], [1.95, 6.421, 21.924], [5.242, 9.743, 15.695], [9.389, 3.922, 16.233], [7.277, 3.818, 17.497], [8.951, 7.79, 23.397], [8.95, 10.232, 23.455], [7.137, 2.809, 19.347], [2.07, 1.503, 19.823], [2.512, 7.572, 14.957], [10.701, 2.583, 21.446], [8.772, 0.048, 18.289], [10.689, 8.009, 19.177], [3.927, 2.747, 19.436], [8.099, 8.539, 14.854], [5.452, 1.172, 21.925], [3.702, 7.834, 21.441], [1.95, 4.981, 23.451], [5.45, 4.981, 23.453], [7.872, 2.463, 16.08], [1.95, 1.171, 21.928], [8.952, 2.54, 23.401], [6.869, 9.376, 18.028], [5.475, 3.912, 19.595], [8.947, 4.981, 23.454], [7.199, 5.307, 21.638], [3.383, 2.304, 14.565], [7.204, 7.836, 21.44], [1.95, 7.79, 23.395], [7.203, 0.059, 21.638], [1.951, 10.23, 23.453], [3.576, 8.085, 19.393], [10.699, 3.835, 23.03], [2.356, 4.001, 19.181], [5.399, 7.356, 19.918], [8.931, 6.558, 19.609], [8.952, 1.172, 21.929], [10.698, 5.307, 21.64], [0.351, 1.728, 17.938], [5.369, 3.989, 13.167], [6.35, 8.232, 15.233], [9.335, 9.945, 14.886], [5.24, 2.468, 14.066], [0.289, 4.958, 18.264], [3.52, 3.128, 16.213], [0.39, 4.149, 15.272], [7.164, 1.389, 17.827], [0.696, 5.818, 14.513], [9.353, 7.022, 15.004], [1.858, 6.84, 12.309], [2.162, 9.842, 16.326], [8.642, 5.852, 13.785], [4.43, 9.847, 14.009], [3.68, 1.786, 17.522], [2.126, 2.424, 13.133], [1.941, 4.113, 16.296], [5.867, 2.105, 15.725], [0.435, 2.829, 13.935]]}, "run_times": ["melt and quench of 2 cells with the learned potential PET-MAD, 64 runs (164 atoms): 2,658 to 6,344 s each on 4 vCPUs (AMD EPYC, Intel Xeon).", "r²SCAN relaxation, 128 runs (164 atoms): 89 to 1,094 s each on 16 vCPUs (AMD EPYC, Intel Xeon).", "HSE06 single point, 4 runs (164 atoms): 358 to 728 s each on 16 vCPUs (AMD EPYC, Intel Xeon)."]}